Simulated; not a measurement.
{"formula": "Ge(SeO3)2", "space_group": "Pa-3", "property": "doping limits", "method": {"name": "r²SCAN supercells of the charged native defects, at one k-point, corrected for their size, and set against HSE06's band edges", "program": "VASP 6.6.1, with our DFT code for the band edges and the permittivity, and pydefect 0.10.1 for the correction", "known_error": "Where two crystals' limits differed by 0.75 eV or more, the one with the lower value had reached the higher measured carrier density in 26 of 26 p-type pairs, mostly against three oxides, and 36 of 47 n-type ones, and in wide gaps the limits can be too hopeful by 0.7 eV or more."}, "notes": ["A limit is the Fermi level at which the first of these native defects costs nothing, and says nothing of whether a dopant dissolves or is shallow.", "Aligned by the mean electrostatic potential, HSE06's valence-band top lies 0.74 eV below r²SCAN's, and its conduction-band bottom 0.44 eV above r²SCAN's, whose gap is 3.91 eV with the supercell's settings. HSE06 can make a gap this wide too narrow, and both limits too hopeful. In our tests the limits were up to 0.7 eV too hopeful in main-group oxides and nitrides, and the gaps fell shortest in salts, while those of titanates and a tantalate were about right. The chemical potentials are bounded by the crystal's competing phases, calculated in our DFT code with r²SCAN at 0 K, and by O₂ at 1000 K and 1 bar, with free energies from CODATA and the NIST-JANAF tables. Any lower form of its own formula is ignored.", "The remaining notes are on the crystal's structure and ground state.", "The gap in r²SCAN is typically 20 to 30% too narrow, by our tests."], "caution": "The crystal's structure or ground state is in some doubt; see the notes after the results.", "structure": {"cell": {"a": 7.799}, "sites": [["Ge", "4a", 0, 0, 0], ["Se", "8c", 0.3297, 0.3297, 0.3297], ["O", "24d", 0.0279, 0.7384, 0.4699]], "relaxed_in": "r²SCAN", "starting_structure": "a calculated one from the Materials Project"}, "values": {"host_band_gap_eV": 5.09, "p_type_limit_above_valence_band_eV": null, "n_type_limit_below_conduction_band_eV": null, "growth_for_these_limits": "the best for each doping"}, "ground_state": {"method": "r²SCAN", "program": "our DFT code", "energy_above_hull_meV_per_atom": 5, "magnetic_order": "none"}, "notes_on_the_results": {"notes": ["The limits are from vacancies of Ge, Se and O; the vacancy of a whole SeO₃ ion; interstitial Ge, Se and O; the antisites O on Se, O on Ge, Se on O, Se on Ge, Ge on O and Ge on Se. Net charges are in brackets, with any spin. With its electrons paired, each is taken at its usual charges, or, if it has none, at growing charges of both signs, up to one that is too great for it, and beyond 4 only as far as its ions' full charges lead. Unpaired electrons are tried where one of those states has a level for them. A listed state needn't be the defect's stable one anywhere in the gap, and at a high charge may include carriers that the host traps beside it. No molecular ion was calculated as an interstitial. The supercell has 72 atoms, and its images lie 11.0 Å apart. There, at one mean-value k-point, away from Γ, VASP relaxed 83 defect structures with PBEsol, and then, with r²SCAN, each defect's best at each charge that it held. A relaxation stops, often at its first step in the second functional, once it is predicted to gain under 4 meV more in the first or 8 meV in the second, and that gain is counted. One that runs out of steps may have up to 50 meV left. The size correction (after Kumagai and Oba) uses a static permittivity of 7.7.", "p-type limit: not settled, since the whole cell rearranged around one form of Se on O (4+), which might pin first. The structures that did settle put it at 1.09 eV or more, counted from the valence-band top into the gap. With the Fermi level at that value, the O vacancy (2+) costs nothing. This is with chemical potentials, counted from the elements at 0 K, of −3.47 eV for Ge, 0.00 eV for Se and −1.10 eV for O, in equilibrium with O₂ gas at 1000 K and 1 bar and elemental Se.", "In that growth, with the Fermi level at the valence-band top, the formation energies, in the order in which the donors would pin it, are −2.19 eV for the O vacancy (2+), −1.95 eV for Se on Ge (2+), −1.89 eV for the SeO₃ vacancy (2+), −0.77 eV for the O vacancy (+, spin 1/2), −1.73 eV for Se on O (4+), −1.71 eV for interstitial Ge (4+), −1.64 eV for interstitial Se (4+), −1.98 eV for Se on O (5+, spin 1/2), −1.04 eV for interstitial Se (3+, spin 1/2), −0.88 eV for Se on O (3+, spin 1/2), −1.08 eV for Ge on O (4+), −0.17 eV for Se on Ge (+, spin 1/2), −0.11 eV for interstitial Ge (3+, spin 1/2), 0.22 eV for Ge on O (3+, spin 1/2), 0.93 eV for interstitial Ge (2+), 1.51 eV for Ge on O (2+), 1.56 eV for the SeO₃ vacancy (+, spin 1/2), 7.08 eV for O on Ge (3+, spin 3/2), 3.43 eV for interstitial Ge (+, spin 1/2), 9.20 eV for O on Ge (2+), 4.73 eV for Ge on O (+, spin 1/2), 6.94 eV for O on Se (+, spin 1/2) and 8.00 eV for O on Ge (+, spin 3/2). Where a defect costs more at a greater charge, by these energies it never takes that charge with the Fermi level in the gap. For a lower form of interstitial Ge (2+), Se on O (2+), Se on O (6+) and Ge on O (6+) there is only a rough estimate from PBEsol, by which each would pin the Fermi level later. Around the O vacancy (2+), its nearest Se (at first 1.71 Å away) moves about 0.85 Å outwards, and its nearest Ge (at first 1.89 Å away) moves about 0.15 Å outwards.", "n-type limit: not settled, since the whole cell rearranged around the Ge vacancy (4−), O on Ge (4−) and O on Ge (6−), which might pin first. The structures that did settle put it at −0.08 eV or more, counted from the conduction-band bottom into the gap. Only with the Fermi level at that value would Ge on Se (2−) and interstitial O (2−) cost nothing. This is with chemical potentials, counted from the elements at 0 K, of −3.19 eV for Ge, 0.00 eV for Se and −1.15 eV for O, in equilibrium with elemental Se.", "In that growth, with the Fermi level at the conduction-band bottom, the formation energies, in the order in which the acceptors would pin it, are 0.16 eV for Ge on Se (2−), 0.16 eV for interstitial O (2−), 0.96 eV for the Se vacancy (4−), 0.77 eV for Ge on Se (−, spin 1/2), 1.58 eV for Se on O (2−), 3.05 eV for O on Se (2−), 1.78 eV for interstitial O (−, spin 1/2), 3.56 eV for O on Ge (2−), 1.92 eV for Se on O (−, spin 1/2), 5.93 eV for Ge on O (2−), 4.91 eV for O on Se (−, spin 1/2), 6.11 eV for O on Ge (−, spin 1/2) and 6.53 eV for Ge on O (−, spin 1/2). For the Se vacancy (3−), O on Se (4−), O on Se (6−) and O on Ge (3−) there is only a rough estimate from PBEsol, by which each would pin the Fermi level later. Ge on Se (2−) has 3 O at 1.92 Å, where Se had 3 O at 1.71 Å.", "Interstitial Se (6+), interstitial Se (5+), O on Se (2+) and O on Ge (4+) are left out, since each doesn't hold that charge here, and takes electrons from the valence band or from distant atoms. Se on O (4−), Se on O (3−) and Ge on O (4−) are left out, since each doesn't hold that charge here, and gives electrons to the conduction band or to distant atoms. Whether a defect holds a charge was tested only in PBEsol or r²SCAN, so a state that is left out might be held with the Fermi level between r²SCAN's band edge and HSE06's. A hole or an electron in a wide orbital that is made of a band's own states is taken to move with that band's edge from r²SCAN to HSE06. The formation energies above include that change, which is 1.48 eV for O on Ge (2+).", "The remaining notes are on the crystal's structure and ground state.", "The crystal lies 5 meV per atom above another structure of this formula, one from the Materials Project in space group P2_1/c."]}, "run_times": {"this_property": ["Our DFT code, r²SCAN single point (36 atoms, 3×3×3 k-mesh): 11 s on 4 vCPUs (AMD EPYC).", "Our DFT code, HSE06 single point with band energies (36 atoms, 3×3×3 k-mesh, bands at 1 k-point): 56 s on 16 vCPUs (AMD EPYC).", "Our DFT code, r²SCAN single point with band energies (36 atoms, 54 k-points, bands at 4 k-points): 21 s on 4 vCPUs (AMD EPYC).", "Our DFT code, r²SCAN DFPT Γ-point phonons, permittivity and Born charges with their ground state (36 atoms, 3×3×3 k-mesh, further k-points of its own for the field's response): 76 s on 16 vCPUs (AMD EPYC).", "pydefect, finite-size charge corrections, 121 runs: 2 to 3 s each on 4 vCPUs, summing to 4.4 min.", "Our DFT code, r²SCAN DFPT permittivity and Born charges with their ground state (36 atoms, 3×3×3 k-mesh, further k-points of its own for the field's response): 17 s on 16 vCPUs (AMD EPYC).", "Our DFT code, RPA@r²SCAN dielectric matrix at one q-point with its ground state (36 atoms, 1 k-point, 1,979 empty bands, 150 eV screening cutoff): 52 s on 16 vCPUs (Intel Xeon).", "Our DFT code, DD-RSH-CAM single point (36 atoms, 3×3×3 k-mesh): 58 s on 16 vCPUs (AMD EPYC).", "Our DFT code, DD-RSH-CAM's screened stand-in single point with band energies (36 atoms, 3×3×3 k-mesh, bands at 1 k-point): 2.6 min on 16 vCPUs (Intel Xeon).", "Its runs, timed or not, include those on the perfect crystal, and any on an element, but not those behind its hull of competing phases."]}}